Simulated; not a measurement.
{"formula": "CaAgAl", "space_group": "P-62m", "property": "Bader charges", "method": {"name": "r²SCAN, with Bader's analysis of the density", "program": "our DFT code", "known_error": "In our tests on over 100 crystals, our DFT code's and VASP's mean charges of an element differed by 0.01 e in the median, and by about 0.3 e at most, in perchlorates, where our DFT code's match a calculation with all the electrons."}, "notes": ["Sites are numbered by element in the order of the structure's list, and are given only where an element's atoms differ by 0.05 e or more.", "A Bader charge is not an oxidation state: in a salt it's usually smaller, and in an alloy it also counts how the atoms share the space.", "Our own script averages the atoms' charges, and gives any maximum of the density on a bond between two like atoms of a non-metal or metalloid to those atoms.", "Electrons between the atoms, as in an electride, count as an atom's unless the density has a maximum there."], "caution": "The crystal's structure or ground state is in some doubt; see the notes after the results.", "values": {"mean_charges_e": {"Ca": 1.35, "Ag": -1.57, "Al": 0.22}, "charges_of_unlike_sites_e": {"Ag1": -1.93, "Ag2": -1.4}, "mean_basin_volumes_Å3": {"Ca": 14.5, "Ag": 31.4, "Al": 20.6}}, "structure": {"cell": {"a": 7.258, "c": 4.365}, "sites": [["Ca", "3f", 0.416, 0, 0], ["Ag", "1a", 0, 0, 0], ["Ag", "2d", "1/3", "2/3", 0.5], ["Al", "3g", 0.7711, 0, 0.5]], "relaxed_in": "r²SCAN", "starting_structure": "a calculated one from the Alexandria database"}, "ground_state": {"method": "r²SCAN", "program": "our DFT code", "energy_above_hull_meV_per_atom": 28, "magnetic_order": "none"}, "notes_on_the_results": {"notes": ["The remaining notes are on the crystal's structure and ground state.", "Another structure of this formula, one built by analogy with a form of CaAuAl, in space group Pnma, lies 26 meV per atom below the crystal."]}, "run_times": {"this_property": ["Our DFT code, r²SCAN single point with Bader charges (9 atoms, 588 k-points): 29 s on 4 vCPUs (Intel Xeon)."]}}